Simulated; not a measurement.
{"formula": "Co3Pd", "space_group": "P6_3/mmc", "property": "Bader charges", "method": {"name": "r²SCAN, with Bader's analysis of the density", "program": "our DFT code", "known_error": "In our tests on over 100 crystals, our DFT code's and VASP's mean charges of an element differed by 0.01 e in the median, and by about 0.3 e at most, in perchlorates, where our DFT code's match a calculation with all the electrons."}, "notes": ["A Bader charge is not an oxidation state: in a salt it's usually smaller, and in an alloy it also counts how the atoms share the space.", "Our own script averages the atoms' charges, and gives any maximum of the density on a bond between two like atoms of a non-metal or metalloid to those atoms.", "Electrons between the atoms, as in an electride, count as an atom's unless the density has a maximum there.", "The remaining notes are on the crystal's structure and ground state.", "r²SCAN puts the magnetic metals Cr, Fe and Co too low in energy beside many of their compounds, so one that has been made can seem unstable, most of all where that element is among its competing phases.", "r²SCAN can give a metal moments that are too large, or that the real one lacks, and can choose the wrong order."], "caution": "The crystal's structure or ground state is in some doubt; see the notes after the results.", "structure": {"cell": {"a": 5.172, "c": 4.106}, "sites": [["Co", "6h", 0.8434, 0.6868, 0.25], ["Pd", "2c", "1/3", "2/3", 0.25]], "relaxed_in": "r²SCAN", "starting_structure": "a calculated one from the Open Quantum Materials Database"}, "values": {"mean_charges_e": {"Co": 0.2, "Pd": -0.6}, "mean_basin_volumes_Å3": {"Co": 10.7, "Pd": 15.5}}, "ground_state": {"method": "r²SCAN", "program": "our DFT code", "energy_above_hull_meV_per_atom": 24, "magnetic_order": "ferromagnetic"}, "notes_on_the_results": {"notes": ["The remaining notes are on the crystal's structure and ground state.", "Learned potentials relaxed some other structures of this formula and put them higher, and DFT didn't calculate them, so one may still be lower."]}, "run_times": {"this_property": ["Our DFT code, r²SCAN single point with Bader charges (8 atoms, 1,200 k-points, spin-polarised): 83 s on 4 vCPUs (AMD EPYC)."]}}